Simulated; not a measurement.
{"formula": "Cs2SeBr2F4", "space_group": "I4/mmm", "property": "Bader charges", "method": {"name": "r²SCAN+rVV10, with Bader's analysis of the density", "program": "our DFT code", "known_error": "In our tests on over 100 crystals, our DFT code's and VASP's mean charges of an element differed by 0.01 e in the median, and by about 0.3 e at most, in perchlorates, where our DFT code's match a calculation with all the electrons."}, "notes": ["A Bader charge is not an oxidation state: in a salt it's usually smaller, and in an alloy it also counts how the atoms share the space.", "Our own script averages the atoms' charges, and gives any maximum of the density on a bond between two like atoms of a non-metal or metalloid to those atoms.", "The remaining notes are on the crystal's structure and ground state.", "The gap of a halide in r²SCAN+rVV10 is typically 25 to 35% too narrow, by our tests."], "structure": {"cell": {"a": 7.13, "c": 8.501}, "sites": [["Cs", "4d", 0, 0.5, 0.25], ["Se", "2a", 0, 0, 0], ["Br", "4e", 0, 0, 0.3068], ["F", "8h", 0.1921, 0.1921, 0]], "relaxed_in": "r²SCAN+rVV10", "starting_structure": "a calculated one from the Alexandria database"}, "values": {"mean_charges_e": {"Cs": 0.9, "Se": 1.85, "Br": -0.42, "F": -0.7}, "mean_basin_volumes_Å3": {"Cs": 35.8, "Se": 11.4, "Br": 34.2, "F": 16.2}}, "ground_state": {"method": "r²SCAN+rVV10", "program": "our DFT code", "energy_above_hull_meV_per_atom": 46, "magnetic_order": "none"}, "run_times": {"this_property": ["Our DFT code, r²SCAN+rVV10 single point with Bader charges (9 atoms, 192 k-points): 21 s on 4 vCPUs (Intel Xeon)."]}}